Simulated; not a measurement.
{"formula": "Pd2Pt8In", "space_group": "C2/m", "property": "plasma frequency and Fermi velocity", "method": {"name": "r²SCAN", "program": "The DFT code and BoltzTraP2 26.3.1", "known_error": "In our tests on 28 metals, its plasma frequencies missed the measured ones by 13% in the median and were mostly too high, most of all in the magnets Fe and FeSn, at 1.7 and 2.6 times the measured."}, "notes": ["BoltzTraP2 interpolated the bands from 14946 irreducible k-points. The sums over the Fermi surface are at 300 K, without spin–orbit coupling. The plasma frequency is Drude's, unscreened. All electrons are taken to have one mean free path λ, which isn't calculated. Correlations that make electrons heavier are left out."], "structure": {"cell": {"a": 14.327, "b": 3.94, "c": 6.279, "beta": 105.22}, "sites": [["Pd", "4i", 0.2753, 0, 0.3664], ["Pt", "4i", 0.0917, 0, 0.4482], ["Pt", "4i", 0.1827, 0, 0.9119], ["Pt", "4i", 0.3633, 0, 0.8187], ["Pt", "4i", 0.453, 0, 0.2785], ["In", "2a", 0, 0, 0]], "relaxed_in": "r²SCAN", "starting_structure": "a calculated one from the Alexandria database"}, "values": {"plasma_frequency_eV": 3.6, "rms_fermi_velocity_1e5_m_per_s": 2.52, "resistivity_times_mean_free_path_1e-16_ohm_m2": 11.6, "lowest_plasma_frequency_eV": 3.23, "highest_plasma_frequency_eV": 3.83, "resistivity_times_mean_free_path_along_best_axis_1e-16_ohm_m2": 10.3, "resistivity_times_mean_free_path_along_worst_axis_1e-16_ohm_m2": 14.1}, "ground_state": {"method": "r²SCAN", "program": "dft", "energy_above_hull_meV_per_atom": 24, "magnetic_order": "none"}, "notes_on_the_results": {"notes": ["The plasma frequency is 3.83 eV at 28° from the normal to the ab plane, 3.69 along b and 3.23 at 7° from [10−1], with a root mean square of 3.60. On their own k-mesh, these sums have 1.21 states per eV and atom at the Fermi level.", "The resistivity times λ is 10.3 × 10⁻¹⁶ Ω m² along b, 10.9 at 16° from the normal to the ab plane and 14.1 at 16° from a, with a harmonic mean of 11.6."]}, "run_times": {"this_property": ["r²SCAN single point with band energies, 35 runs (11 atoms, 280 k-points): from 23 s (bands at 320 k-points) to 1.8 min (bands at 934 k-points) on 16 vCPUs (Intel Xeon), summing to 22 min.", "BoltzTraP2, band interpolation and Boltzmann transport, 4 runs (11 atoms): from 3 s (10 bands, 128 irreducible k-points) to 36 s (9 bands, 2,691 irreducible k-points) on 4 vCPUs (AMD EPYC), summing to 50 s.", "BoltzTraP2, band interpolation and Boltzmann transport, 2 runs (11 atoms): 2.3 min (9 bands, 7,192 irreducible k-points) and 11 min (10 bands, 14,946 irreducible k-points) on 32 vCPUs (Intel Xeon).", "Together these used 13 vCPU-hours."]}}